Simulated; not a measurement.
{"formula": "MnGaSn2S5", "space_group": "Cmc2_1", "property": "magnetic moments under pressure", "method": {"name": "r²SCAN+rVV10, from cells of slightly less and more volume with the shape and atoms relaxed, at 0 K", "program": "dft", "known_error": "In our tests of r²SCAN on three strongly magnetic metals, the net moment's fall with pressure was within 12% of the measured one in two of them, but three times too small in YFe₂, and in 29 crystals whose d ln m/d ln V was 1 or more, another meta-GGA found no magnetic order in half, and typically differed by a factor of two in the rest."}, "notes": ["Its molecules, chains or layers are only weakly bound to one another, so the modulus, and any slope per GPa, is rough.", "The values leave out spin–orbit coupling.", "The remaining notes are on the crystal's structure and ground state.", "r²SCAN+rVV10 can give a metal moments that are too large, or that the real one lacks, and can choose the wrong order."], "caution": "The crystal's structure or ground state is in some doubt; see the notes after the results.", "values": {"log_moment_slope_with_log_volume": -0.16, "hydrostatic_bulk_modulus_GPa": 20.2}, "structure": {"cell": {"a": 3.63, "b": 18.105, "c": 11.923}, "sites": [["Mn", "4a", 0, 0.2173, 0], ["Ga", "4a", 0, 0.4354, 0.4326], ["Sn", "4a", 0, 0.104, 0.2711], ["Sn", "4a", 0, 0.1324, 0.6335], ["S", "4a", 0, 0.0399, 0.0417], ["S", "4a", 0, 0.2836, 0.6326], ["S", "4a", 0, 0.3142, 0.3744], ["S", "4a", 0, 0.3535, 0.9789], ["S", "4a", 0, 0.4983, 0.2689]], "relaxed_in": "r²SCAN+rVV10", "starting_structure": "a calculated one from the Alexandria database"}, "ground_state": {"method": "r²SCAN+rVV10", "program": "dft", "energy_above_hull_meV_per_atom": 59, "magnetic_order": "antiferromagnetic"}, "notes_on_the_results": {"notes": ["With 2% less and more volume (steps of 0.02 in ln V), and the shape and atoms relaxed, in the same magnetic order, the pressure changes by +0.38 and −0.43 GPa, which is a bulk modulus of 20.2 GPa. Each 1% of volume changes a by −0.06%, b by 0.75% and c by 0.32%.", "The integral of the spin density's size, which is 0.50 μB per atom, changes by +0.45% when squeezed and by −0.20% when stretched, so d ln m/d ln V is −0.16.", "The remaining notes are on the crystal's structure and ground state.", "The ground state's bands, in r²SCAN+rVV10, touch or overlap only slightly, and that functional can close a real gap."]}, "run_times": {"this_property": ["r²SCAN+rVV10 relaxation in a fixed cell, 9 runs (36 atoms, 120 k-points, spin-polarised): from 2.6 min (5 steps) to 5.0 min (7 steps) on 16 vCPUs (AMD EPYC), summing to 35 min."]}}